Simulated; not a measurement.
{"formula": "C22H12N4", "space_group": "P-1", "property": "point defect", "of": {"defect": "S on N's site", "site": ["N", "2i", 0.3911, 0.5035, 0.8181]}, "method": {"name": "r²SCAN+rVV10 supercell at one k-point, searched from several starting structures in PBEsol, relaxed in VASP, given its energies by single points in our DFT code, corrected for its size, and set against HSE06's band edges", "program": "VASP 6.6.1 for the supercells' structures, with our DFT code for their energies, our DFT code for the band edges and the permittivity, and pydefect 0.10.1 for the correction", "known_error": "Twenty donors' levels were 0.15 eV from measured ones on average, but the seven deeper than 0.1 eV were 0.4 off and the worst 1.4; formation energies were 0.5 eV off for Schottky and Frenkel pairs, nearly all in halides, and a like calculation of neutral oxygen vacancies was 0.8 eV off. All those tests but the oxygen vacancies' had VASP's energies for the supercells, and not our DFT code's. The cells weren't relaxed again in our DFT code, which would usually change the energies only slightly."}, "notes": ["Charges from +1 to −1 were calculated, in a supercell of 114 atoms whose images lie 10.7 Å apart. There, at one mean-value k-point, away from Γ, VASP relaxed eleven defect structures with PBEsol, and then, with r²SCAN+rVV10, the best at each charge that the defect held. A relaxation stops, often at its first step in the second functional, once it is predicted to gain under 4 meV more in the first or 8 meV in the second, and that gain is counted. One that runs out of steps may have up to 50 meV left. The size correction (after Kumagai and Oba) uses a static permittivity of 3.1 to 6.1 by axis. Of two sites it is on the one that is lowest at a charge of +1, by 0.01 eV in PBEsol. Its other charges were started only there, and on another site its levels may differ."], "caution": "Some of these results are doubtful; see the notes after them.", "values": {"host_band_gap_eV": 1.09, "stable_charges": [0], "further_charges_may_be_stable": true, "transition_levels": [], "formation_energy_with_fermi_level_at_valence_band_top_eV": {"0": 0.61, "-1": 2.38}, "formation_energy_with_fermi_level_in_mid_gap_eV": 0.61, "growth_for_these_energies": {"chemical_potentials_from_elements_at_0_K_eV": {"S": -0.58, "N": -0.49}, "in_equilibrium_with": ["the phases into which the crystal would decompose, in its place", "elemental C", "solid NH₃ from the Materials Project", "solid CH₄ from the Materials Project", "solid (NH₄)₂S from OQMD"]}, "unpaired_electrons": {"0": 1}}, "structure": {"cell": {"a": 7.247, "b": 7.76, "c": 8.064, "alpha": 84.72, "beta": 79.99, "gamma": 61.5}, "sites": [["C", "2i", 0.0041, 0.446, 0.4311], ["C", "2i", 0.0379, 0.715, 0.5348], ["C", "2i", 0.0518, 0.5041, 0.2647], ["C", "2i", 0.085, 0.7674, 0.372], ["C", "2i", 0.0907, 0.6618, 0.2362], ["C", "2i", 0.3049, 0.9452, 0.9512], ["C", "2i", 0.386, 0.8386, 0.7994], ["C", "2i", 0.3908, 0.6535, 0.8077], ["C", "2i", 0.4392, 0.1051, 0.6504], ["C", "2i", 0.4461, 0.9171, 0.6507], ["C", "2i", 0.4893, 0.1855, 0.505], ["H", "2i", 0.0312, 0.7954, 0.6406], ["H", "2i", 0.0577, 0.4215, 0.1607], ["H", "2i", 0.1208, 0.8886, 0.3461], ["H", "2i", 0.1281, 0.7045, 0.1084], ["H", "2i", 0.3935, 0.1835, 0.7671], ["H", "2i", 0.4832, 0.3277, 0.5062], ["N", "2i", 0.2327, 0.0353, 0.0741], ["N", "2i", 0.3911, 0.5035, 0.8181]], "relaxed_in": "r²SCAN+rVV10", "starting_structure": "a measured one from the Crystallography Open Database"}, "ground_state": {"method": "r²SCAN+rVV10", "program": "our DFT code", "energy_above_hull_meV_per_atom": 319, "magnetic_order": "none"}, "notes_on_the_results": {"notes": ["Aligned by the mean electrostatic potential, HSE06's valence-band top lies 0.27 eV below r²SCAN+rVV10's, and its conduction-band bottom 0.24 eV above r²SCAN+rVV10's, whose gap is 0.57 eV with the supercell's settings. Unless it is said below, a deep level stays put while those edges move, so its depth changes by that edge's shift.", "The formation energies and levels are from single points in our DFT code with r²SCAN+rVV10, at the same k-point, on the structures that VASP relaxed: the perfect cell's and the defect's at charges of +1, 0 and −1. The elements' energies are our DFT code's too, as the chemical potentials are. The structures, the spins and the orbitals that decide which states count are VASP's. So are r²SCAN's own gap and band edges above.", "The defect is neutral at every Fermi level, with no level in the gap.", "At a charge of 0, with one unpaired electron and 52% of the atoms' spin on two C and two N, it has 1 C at 1.52 Å, where N had 1 C at 1.16 Å.", "By these energies the crystal can't form from H₂ and N₂ at 1000 K and 1 bar (−0.71 eV for H and −1.03 eV for N), so, of the growths that its competing phases allow, the one that needs the least of those gases is taken, whether or not it is the best. These energies put the crystal 319 meV per atom above its competing phases of other formulas, so it is taken as level with them, which narrows the chemical potentials' range or fixes them.", "At a charge of −1 the extra electrons spread widely from each of the search's usual starting structures that settled in PBEsol, whose conduction band lies too low. A DX centre isn't ruled out.", "These numbers aren't settled, and are only for information. With the Fermi level at the valence-band top, the formation energy came out at 1.17 eV at a charge of +1.", "No growth is in equilibrium with so unstable a crystal. Its own atoms' chemical potentials are on average 0.32 eV higher than those that are used, and one element's may be many times that, which would shift the formation energies, but not the levels. The supercell's shape and volume were held, and the strain around this S reaches its images, so the formation energies may be too high or too low.", "At a charge of −1, where it isn't stable, the last carriers may be the band's own, which only so small a cell holds near the defect. In our runs such a defect very seldom keeps an odd electron at every Fermi level, so another stable charge and its level may well have been missed. Only the nearest neighbours are listed, so longer bonds may be left out.", "The remaining notes are on the crystal's structure and ground state.", "In our tests on crystals of molecules, so narrow a gap in r²SCAN+rVV10 was typically 25 to 40% narrower than HSE06's, which may itself be too narrow."]}, "run_times": {"this_property": ["Our DFT code, r²SCAN single point, 2 runs (38 atoms): 5 s (36 k-points) and 9 s (120 k-points) on 16 vCPUs (AMD EPYC).", "Our DFT code, r²SCAN single point with band energies, 3 runs (38 atoms): from 12 s (48 k-points, bands at 4 k-points) to 20 s (64 k-points, bands at 204 k-points) on 16 vCPUs, summing to 45 s.", "Our DFT code, HSE06 single point with band energies (38 atoms, 48 k-points, bands at 2 k-points): 3.0 min on 32 vCPUs (Intel Xeon).", "Our DFT code, r²SCAN DFPT Γ-point phonons, permittivity and Born charges with their ground state (38 atoms, 120 k-points, further k-points of its own for the field's response): 5.1 min on 16 vCPUs (Intel Xeon).", "pydefect, finite-size charge corrections, 10 runs: 2 to 3 s each on 4 vCPUs (AMD EPYC), summing to 22 s.", "Our DFT code, r²SCAN+rVV10 single point, 4 runs (114 atoms, 1 k-point): from 26 s to 58 s (spin-polarised) on 4 vCPUs (Intel Xeon), summing to 2.5 min.", "Our DFT code, r²SCAN+rVV10 single point with band energies (38 atoms, 48 k-points, bands at 4 k-points): 30 s on 4 vCPUs (Intel Xeon).", "Its runs, timed or not, include those on the perfect crystal, and any on an element, but not those behind its hull of competing phases."]}}